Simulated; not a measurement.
{"series": "Ions by the loss of NH2 from Si(NH2)X, in the gas", "what_changes": "the ligand X", "about": "These values are gathered from the members' own records, and the series may have further members that aren't given here. A pair of members is compared in the methods that have both. The methods disagree on it if two put it in opposite orders, each by more than any stated margin, and it's otherwise too close to tell if one is within that margin. Signs are counted likewise. A percentage is null where the mean size is within the margin. Agreement between methods doesn't show that they're right.", "quantities": [{"quantity": "the threshold at 0 K of dissociative attachment, with the electron on what is lost, in eV", "methods_and_checks": ["A threshold is the least energy that an electron has to bring for the parts at rest, with no barrier or resonance calculated, and a negative one means that the step gives out energy. Single points in PySCF, in a triple-zeta basis with diffuse functions (quadruple zeta for CCSD(T)), on ωB97X-D3(BJ) structures, with a shared spin–orbit shift and, unless the value is vertical, zero-point energy. A member may never have been made. Each ion has the lowest form that any start reached. Other isomers weren't searched for, and may lie lower. Thresholds of attachment aren't checked against measurements."], "members": [{"member": "e⁻ + SiH(NH2) → SiH + NH2⁻ (X = H)", "ωB97M-V": 3.91, "PBE0-D3(BJ)": 3.86, "r²SCAN-D4": 3.82, "B2GP-PLYP-D3(BJ)": 3.82, "CCSD(T)": 3.77}, {"member": "e⁻ + SiMe(NH2) → SiMe + NH2⁻ (X = Me)", "ωB97M-V": 3.91, "PBE0-D3(BJ)": 3.85, "r²SCAN-D4": 3.79, "B2GP-PLYP-D3(BJ)": 3.82, "CCSD(T)": 3.78}, {"member": "e⁻ + SiF(NH2) → SiF + NH2⁻ (X = F)", "ωB97M-V": 4.02, "PBE0-D3(BJ)": 3.97, "r²SCAN-D4": 3.94, "B2GP-PLYP-D3(BJ)": 3.93, "CCSD(T)": 3.9}, {"member": "e⁻ + SiCl(NH2) → SiCl + NH2⁻ (X = Cl)", "ωB97M-V": 3.9, "PBE0-D3(BJ)": 3.84, "r²SCAN-D4": 3.78, "B2GP-PLYP-D3(BJ)": 3.81, "CCSD(T)": 3.77}, {"member": "e⁻ + Si(NH2)2 → Si(NH2) + NH2⁻ (X = NH2, amido)", "ωB97M-V": 3.67, "PBE0-D3(BJ)": 3.59, "r²SCAN-D4": 3.52, "B2GP-PLYP-D3(BJ)": 3.58, "CCSD(T)": 3.53}, {"member": "e⁻ + Si(NH2)(NMe2) → Si(NMe2) + NH2⁻ (X = NMe2, dimethylamido)", "ωB97M-V": 3.61, "PBE0-D3(BJ)": 3.52, "r²SCAN-D4": 3.44, "B2GP-PLYP-D3(BJ)": 3.5, "CCSD(T)": 3.46}, {"member": "e⁻ + Si(NH2)(OMe) → Si(OMe) + NH2⁻ (X = OMe, methoxo)", "ωB97M-V": 3.85, "PBE0-D3(BJ)": 3.78, "r²SCAN-D4": 3.73, "B2GP-PLYP-D3(BJ)": 3.75, "CCSD(T)": 3.72}], "agreement": {"margin": 0.05, "all methods": {"on_each_member's_sign": {"agree": 7, "disagree": 0}, "on_each_pair's_order": {"agree": 16, "disagree": 0, "too_close_to_tell": 5}}, "PBE0-D3(BJ) against ωB97M-V": {"on_each_member's_sign": {"agree": 7, "disagree": 0}, "on_each_pair's_order": {"agree": 17, "disagree": 0, "too_close_to_tell": 4}, "mean_difference": -0.0657, "mean_absolute_difference_as_percent_of_the_mean_size": 1.7, "mean_absolute_difference_in_changes_between_members_as_percent_of_their_mean_size": 10.7}, "r²SCAN-D4 against ωB97M-V": {"on_each_member's_sign": {"agree": 7, "disagree": 0}, "on_each_pair's_order": {"agree": 17, "disagree": 0, "too_close_to_tell": 4}, "mean_difference": -0.121, "mean_absolute_difference_as_percent_of_the_mean_size": 3.2, "mean_absolute_difference_in_changes_between_members_as_percent_of_their_mean_size": 22.0}, "B2GP-PLYP-D3(BJ) against ωB97M-V": {"on_each_member's_sign": {"agree": 7, "disagree": 0}, "on_each_pair's_order": {"agree": 17, "disagree": 0, "too_close_to_tell": 4}, "mean_difference": -0.0943, "mean_absolute_difference_as_percent_of_the_mean_size": 2.5, "mean_absolute_difference_in_changes_between_members_as_percent_of_their_mean_size": 4.5}, "CCSD(T) against ωB97M-V": {"on_each_member's_sign": {"agree": 7, "disagree": 0}, "on_each_pair's_order": {"agree": 16, "disagree": 0, "too_close_to_tell": 5}, "mean_difference": -0.134, "mean_absolute_difference_as_percent_of_the_mean_size": 3.5, "mean_absolute_difference_in_changes_between_members_as_percent_of_their_mean_size": 6.8}}}, {"quantity": "the threshold at 0 K of dissociative ionisation, in eV", "methods_and_checks": ["A threshold is the least energy that an electron has to bring for the parts at rest, with no barrier or resonance calculated, and a negative one means that the step gives out energy. Single points in PySCF, in a triple-zeta basis with diffuse functions (quadruple zeta for CCSD(T)), on ωB97X-D3(BJ) structures, with a shared spin–orbit shift and, unless the value is vertical, zero-point energy. A member may never have been made. Each ion has the lowest form that any start reached. Other isomers weren't searched for, and may lie lower. The check that follows covers only the members that are marked as within it. On 16 measured thresholds of dissociative ionisation (of halomethanes, three hydrides and three carbonyls), ωB97M-V is off by a mean of 0.25 eV (2.1%), which passes the limit of 3% that was set beforehand, as do its trends."], "members": [{"member": "e⁻ + SiH(NH2) → SiH⁺ + NH2 + 2 e⁻ (X = H)", "ωB97M-V": 12.31, "PBE0-D3(BJ)": 12.48, "r²SCAN-D4": 12.55, "B2GP-PLYP-D3(BJ)": 12.33, "CCSD(T)": 12.41}, {"member": "e⁻ + SiMe(NH2) → SiMe⁺ + NH2 + 2 e⁻ (X = Me)", "ωB97M-V": 11.37, "PBE0-D3(BJ)": 11.48, "r²SCAN-D4": 11.49, "B2GP-PLYP-D3(BJ)": 11.42, "CCSD(T)": 11.51}, {"member": "e⁻ + SiF(NH2) → SiF⁺ + NH2 + 2 e⁻ (X = F)", "ωB97M-V": 11.86, "PBE0-D3(BJ)": 12.03, "r²SCAN-D4": 12.03, "B2GP-PLYP-D3(BJ)": 11.91, "CCSD(T)": 11.98}, {"member": "e⁻ + SiCl(NH2) → SiCl⁺ + NH2 + 2 e⁻ (X = Cl)", "ωB97M-V": 11.69, "PBE0-D3(BJ)": 11.82, "r²SCAN-D4": 11.8, "B2GP-PLYP-D3(BJ)": 11.73, "CCSD(T)": 11.79}, {"member": "e⁻ + Si(NH2)2 → Si(NH2)⁺ + NH2 + 2 e⁻ (X = NH2, amido)", "ωB97M-V": 10.97, "PBE0-D3(BJ)": 11.1, "r²SCAN-D4": 11.08, "B2GP-PLYP-D3(BJ)": 11.01, "CCSD(T)": 11.08}, {"member": "e⁻ + Si(NH2)(NMe2) → Si(NMe2)⁺ + NH2 + 2 e⁻ (X = NMe2, dimethylamido)", "ωB97M-V": 10.51, "PBE0-D3(BJ)": 10.6, "r²SCAN-D4": 10.56, "B2GP-PLYP-D3(BJ)": 10.49, "CCSD(T)": 10.59}, {"member": "e⁻ + Si(NH2)(OMe) → Si(OMe)⁺ + NH2 + 2 e⁻ (X = OMe, methoxo)", "ωB97M-V": 10.54, "PBE0-D3(BJ)": 10.67, "r²SCAN-D4": 10.63, "B2GP-PLYP-D3(BJ)": 10.54, "CCSD(T)": 10.65}], "agreement": {"margin": 0.05, "all methods": {"on_each_member's_sign": {"agree": 7, "disagree": 0}, "on_each_pair's_order": {"agree": 20, "disagree": 0, "too_close_to_tell": 1}}, "PBE0-D3(BJ) against ωB97M-V": {"on_each_member's_sign": {"agree": 7, "disagree": 0}, "on_each_pair's_order": {"agree": 20, "disagree": 0, "too_close_to_tell": 1}, "mean_difference": 0.133, "mean_absolute_difference_as_percent_of_the_mean_size": 1.2, "mean_absolute_difference_in_changes_between_members_as_percent_of_their_mean_size": 4.1}, "r²SCAN-D4 against ωB97M-V": {"on_each_member's_sign": {"agree": 7, "disagree": 0}, "on_each_pair's_order": {"agree": 20, "disagree": 0, "too_close_to_tell": 1}, "mean_difference": 0.127, "mean_absolute_difference_as_percent_of_the_mean_size": 1.1, "mean_absolute_difference_in_changes_between_members_as_percent_of_their_mean_size": 8.4}, "B2GP-PLYP-D3(BJ) against ωB97M-V": {"on_each_member's_sign": {"agree": 7, "disagree": 0}, "on_each_pair's_order": {"agree": 20, "disagree": 0, "too_close_to_tell": 1}, "mean_difference": 0.0257, "mean_absolute_difference_as_percent_of_the_mean_size": 0.3, "mean_absolute_difference_in_changes_between_members_as_percent_of_their_mean_size": 3.8}, "CCSD(T) against ωB97M-V": {"on_each_member's_sign": {"agree": 7, "disagree": 0}, "on_each_pair's_order": {"agree": 20, "disagree": 0, "too_close_to_tell": 1}, "mean_difference": 0.109, "mean_absolute_difference_as_percent_of_the_mean_size": 1.0, "mean_absolute_difference_in_changes_between_members_as_percent_of_their_mean_size": 2.6}}}, {"quantity": "the threshold at 0 K of dissociative attachment, with the electron on what remains, in eV", "methods_and_checks": ["A threshold is the least energy that an electron has to bring for the parts at rest, with no barrier or resonance calculated, and a negative one means that the step gives out energy. Single points in PySCF, in a triple-zeta basis with diffuse functions (quadruple zeta for CCSD(T)), on ωB97X-D3(BJ) structures, with a shared spin–orbit shift and, unless the value is vertical, zero-point energy. A member may never have been made. Each ion has the lowest form that any start reached. Other isomers weren't searched for, and may lie lower. Thresholds of attachment aren't checked against measurements."], "members": [{"member": "e⁻ + SiH(NH2) → SiH⁻ + NH2 (X = H)", "ωB97M-V": 3.45, "PBE0-D3(BJ)": 3.06, "r²SCAN-D4": 2.89, "B2GP-PLYP-D3(BJ)": 3.32, "CCSD(T)": 3.25}, {"member": "e⁻ + SiMe(NH2) → SiMe⁻ + NH2 (X = Me)", "ωB97M-V": 3.88, "PBE0-D3(BJ)": 3.49, "r²SCAN-D4": 3.32, "B2GP-PLYP-D3(BJ)": 3.72, "CCSD(T)": 3.67}, {"member": "e⁻ + SiF(NH2) → SiF⁻ + NH2 (X = F)", "ωB97M-V": 3.95, "PBE0-D3(BJ)": 3.56, "r²SCAN-D4": 3.44, "B2GP-PLYP-D3(BJ)": 3.81, "CCSD(T)": 3.8}, {"member": "e⁻ + SiCl(NH2) → SiCl⁻ + NH2 (X = Cl)", "ωB97M-V": 3.46, "PBE0-D3(BJ)": 3.07, "r²SCAN-D4": 2.95, "B2GP-PLYP-D3(BJ)": 3.29, "CCSD(T)": 3.26}, {"member": "e⁻ + Si(NH2)2 → Si(NH2)⁻ + NH2 (X = NH2, amido)", "note": "The singlet of Si(NH2)⁻ lies too close to its triplet to be sure of its spin.", "ωB97M-V": 4.41, "PBE0-D3(BJ)": 4.03, "r²SCAN-D4": 3.89, "B2GP-PLYP-D3(BJ)": 4.27, "CCSD(T)": 4.22}, {"member": "e⁻ + Si(NH2)(NMe2) → Si(NMe2)⁻ + NH2 (X = NMe2, dimethylamido)", "note": "The singlet of Si(NMe2)⁻ lies too close to its triplet to be sure of its spin.", "ωB97M-V": 4.22, "PBE0-D3(BJ)": 3.83, "r²SCAN-D4": 3.68, "B2GP-PLYP-D3(BJ)": 4.07, "CCSD(T)": 4.05}, {"member": "e⁻ + Si(NH2)(OMe) → Si(OMe)⁻ + NH2 (X = OMe, methoxo)", "ωB97M-V": 4.16, "PBE0-D3(BJ)": 3.75, "r²SCAN-D4": 3.62, "B2GP-PLYP-D3(BJ)": 4.01, "CCSD(T)": 3.98}], "agreement": {"margin": 0.05, "all methods": {"on_each_member's_sign": {"agree": 7, "disagree": 0}, "on_each_pair's_order": {"agree": 20, "disagree": 0, "too_close_to_tell": 1}}, "PBE0-D3(BJ) against ωB97M-V": {"on_each_member's_sign": {"agree": 7, "disagree": 0}, "on_each_pair's_order": {"agree": 20, "disagree": 0, "too_close_to_tell": 1}, "mean_difference": -0.391, "mean_absolute_difference_as_percent_of_the_mean_size": 10.0, "mean_absolute_difference_in_changes_between_members_as_percent_of_their_mean_size": 1.9}, "r²SCAN-D4 against ωB97M-V": {"on_each_member's_sign": {"agree": 7, "disagree": 0}, "on_each_pair's_order": {"agree": 20, "disagree": 0, "too_close_to_tell": 1}, "mean_difference": -0.534, "mean_absolute_difference_as_percent_of_the_mean_size": 13.6, "mean_absolute_difference_in_changes_between_members_as_percent_of_their_mean_size": 5.8}, "B2GP-PLYP-D3(BJ) against ωB97M-V": {"on_each_member's_sign": {"agree": 7, "disagree": 0}, "on_each_pair's_order": {"agree": 20, "disagree": 0, "too_close_to_tell": 1}, "mean_difference": -0.149, "mean_absolute_difference_as_percent_of_the_mean_size": 3.8, "mean_absolute_difference_in_changes_between_members_as_percent_of_their_mean_size": 3.6}, "CCSD(T) against ωB97M-V": {"on_each_member's_sign": {"agree": 7, "disagree": 0}, "on_each_pair's_order": {"agree": 20, "disagree": 0, "too_close_to_tell": 1}, "mean_difference": -0.186, "mean_absolute_difference_as_percent_of_the_mean_size": 4.7, "mean_absolute_difference_in_changes_between_members_as_percent_of_their_mean_size": 5.6}}}]}